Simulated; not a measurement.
{"formula": "Hf(HPO4)2·H2O", "space_group": "P2_1/c", "property": "point defect", "of": {"defect": "Cl on O's site", "site": ["O", "4e", 0.2719, 0.722, 0.7658]}, "method": {"name": "r²SCAN+rVV10 supercell at one k-point, searched from several starting structures in PBEsol, corrected for its size, and set against HSE06's band edges", "program": "VASP 6.6.1, with our DFT code for the band edges and the permittivity, and pydefect 0.10.1 for the correction"}, "notes": ["The remaining notes are on the crystal's structure and ground state.", "The gap in r²SCAN+rVV10 is typically 20 to 30% too narrow, by our tests."], "caution": "Some of these results are doubtful; see the notes after them.", "structure": {"cell": {"a": 8.872, "b": 5.125, "c": 16.065, "beta": 111.76}, "sites": [["Hf", "4e", 0.2412, 0.2498, 0.4892], ["H", "4e", 0.16, 0.1012, 0.2437], ["H", "4e", 0.2073, 0.6189, 0.2508], ["H", "4e", 0.3251, 0.77, 0.3305], ["H", "4e", 0.4286, 0.7416, 0.7302], ["P", "4e", -0.0057, 0.7502, 0.3845], ["P", "4e", 0.4779, 0.757, 0.6074], ["O", "4e", 0.0476, 0.0296, 0.9112], ["O", "4e", 0.0933, 0.2416, 0.7207], ["O", "4e", 0.1243, 0.1554, 0.5737], ["O", "4e", 0.138, 0.5642, 0.9068], ["O", "4e", 0.2719, 0.722, 0.7658], ["O", "4e", 0.3336, 0.5785, 0.5622], ["O", "4e", 0.3704, 0.1668, 0.908], ["O", "4e", 0.437, 0.0377, 0.5737], ["O", "4e", 0.4769, 0.2459, 0.7893]], "relaxed_in": "r²SCAN+rVV10", "starting_structure": "a calculated one from the Materials Project"}, "values": {"host_band_gap_eV": 7.67, "stable_charges": [1, -1], "transition_levels": [{"charges": "+1/-1", "above_valence_band_eV": 4.33, "below_conduction_band_eV": 3.35}], "formation_energy_with_fermi_level_at_valence_band_top_eV": {"+1": -2.12, "-1": 6.53}, "formation_energy_with_fermi_level_in_mid_gap_eV": 1.72, "growth_for_these_energies": {"favours_the_defect": "most", "chemical_potentials_from_elements_at_0_K_eV": {"Cl": -1.2, "O": -1.87}, "in_equilibrium_with": ["Cl₂ gas at 1000 K and 1 bar", "H₂ gas at 1000 K and 1 bar", "solid HfP₂O₇ from the Materials Project"]}}, "ground_state": {"method": "r²SCAN+rVV10", "program": "our DFT code", "energy_above_hull_meV_per_atom": 0, "magnetic_order": "none"}, "notes_on_the_results": {"notes": ["Charges from +1 to −1 were calculated, in a supercell of 128 atoms whose images lie 10.2 Å apart. There, at one mean-value k-point, away from Γ, VASP relaxed 14 defect structures with PBEsol, and then, with r²SCAN+rVV10, the best at each charge that the defect held. A relaxation stops, often at its first step in the second functional, once it is predicted to gain under 4 meV more in the first or 8 meV in the second, and that gain is counted. One that runs out of steps may have up to 50 meV left. The size correction (after Kumagai and Oba) uses a static permittivity of 5.3 to 7.5 by axis. Of three sites it is on the one that is lowest at a charge of +1, by 1.10 and 1.10 eV in PBEsol. Its other charges were started only there, and on another site its levels may differ. Of the nine sites that O has, only three were calculated.", "Aligned by the mean electrostatic potential, HSE06's valence-band top lies 0.85 eV below r²SCAN+rVV10's, and its conduction-band bottom 0.52 eV above r²SCAN+rVV10's, whose gap is 6.31 eV with the supercell's settings. These values leave out spin–orbit coupling, which narrows the ground state's gap by 0.05 eV. Unless it is said below, a deep level stays put while those edges move, so its depth changes by that edge's shift.", "The level (+1/−1) takes more than one electron at once (negative U), and there the charge 0 lies 1.64 eV higher.", "At a charge of +1, it has 4 H at 1.86 to 2.15 Å, where O had 4 H at 0.97 to 1.90 Å, and 3 H atoms have moved 1.1 to 1.2 Å off their sites. At a charge of −1, it has 2 H at 1.82 Å, where O had 4 H at 0.97 to 1.90 Å (of which 2 H are now 2.26 to 3.01 Å away), and lies 0.4 Å off the site, and 2 H atoms have moved 1.7 to 2.3 Å off their sites.", "With the Fermi level at the valence-band top, the formation energy is 3.85 eV at a charge of 0. By these runs that charge is never stable.", "Cl₂, H₂ and O₂ are taken as no richer than at 1000 K and 1 bar, and all else is at 0 K. With the Fermi level less than 2.12 eV above the valence-band top, or less than 1.15 eV below the conduction-band bottom, its energy is below zero, so it would form until it had pushed the Fermi level back.", "Only the nearest neighbours are listed, so longer bonds may be left out. HSE06 often makes so wide a gap too narrow, by a few tenths of an eV or, in the widest, by over 2 eV, so levels may lie further from one edge or both than is given, and one just inside the true gap may be missed. The edges' error also passes into the formation energies of charged states, and of those with a shallow or localised carrier."], "on_the_method": {"known_error": "Twenty donors' levels were 0.15 eV from measured ones on average, but the seven deeper than 0.1 eV were 0.4 off and the worst 1.4; formation energies were 0.5 eV off for Schottky and Frenkel pairs, nearly all in halides, and a like calculation of neutral oxygen vacancies was 0.8 eV off."}}, "run_times": {"this_property": ["Our DFT code, r²SCAN single point, 2 runs (64 atoms): 12 s (18 k-points) and 21 s (60 k-points) on 16 vCPUs (AMD EPYC).", "Our DFT code, r²SCAN single point with band energies, 3 runs (64 atoms): from 10 s (30 k-points, bands at 4 k-points) to 25 s (18 k-points, bands at 21 k-points) on 16 vCPUs (AMD EPYC), summing to 55 s.", "Our DFT code, HSE06 single point with band energies (64 atoms, 8 k-points, bands at 1 k-point): 4.8 min on 16 vCPUs (AMD EPYC).", "Our DFT code, r²SCAN DFPT Γ-point phonons, permittivity and Born charges with their ground state (64 atoms, 18 k-points): 85 min on 16 vCPUs (AMD EPYC).", "pydefect, finite-size charge corrections, 15 runs: 2 to 3 s each on 4 vCPUs, summing to 35 s.", "Its runs, timed or not, include those on the perfect crystal, and any on an element, but not those behind its hull of competing phases."]}}